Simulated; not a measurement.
{"formula": "NbNi4Ga", "space_group": "C2/m", "property": "Bader charges", "method": {"name": "r²SCAN, with Bader's analysis of the density", "program": "our DFT code", "known_error": "In our tests on over 100 crystals, our DFT code's and VASP's mean charges of an element differed by 0.01 e in the median, and by about 0.3 e at most, in perchlorates, where our DFT code's match a calculation with all the electrons."}, "notes": ["Sites are numbered by element in the order of the structure's list, and are given only where an element's atoms differ by 0.05 e or more.", "A Bader charge is not an oxidation state: in a salt it's usually smaller, and in an alloy it also counts how the atoms share the space.", "Our own script averages the atoms' charges, and gives any maximum of the density on a bond between two like atoms of a non-metal or metalloid to those atoms.", "Electrons between the atoms, as in an electride, count as an atom's unless the density has a maximum there."], "structure": {"cell": {"a": 8.273, "b": 3.45, "c": 5.411, "beta": 108.96}, "sites": [["Nb", "2a", 0, 0, 0], ["Ni", "4i", 0.3313, 0, 0.1648], ["Ni", "4i", 0.3355, 0, 0.6615], ["Ga", "2c", 0, 0, 0.5]], "relaxed_in": "r²SCAN", "starting_structure": "a calculated one from the Alexandria database"}, "values": {"mean_charges_e": {"Nb": 1.21, "Ni": -0.34, "Ga": 0.16}, "charges_of_unlike_sites_e": {"Ni1": -0.37, "Ni2": -0.31}, "mean_basin_volumes_Å3": {"Nb": 12.4, "Ni": 12.1, "Ga": 12.3}}, "ground_state": {"method": "r²SCAN", "program": "our DFT code", "energy_above_hull_meV_per_atom": 90, "magnetic_order": "none"}, "run_times": {"this_property": ["Our DFT code, r²SCAN single point with Bader charges (6 atoms, 1,280 k-points): 41 s on 4 vCPUs (AMD EPYC)."]}}